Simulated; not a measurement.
{"formula": "YBiO3", "space_group": "R3c", "property": "point defect", "of": {"defect": "interstitial H"}, "method": {"name": "DD-RSH-CAM supercell at one k-point, with the atoms held where r²SCAN left them after a search in PBEsol, and corrected for its size", "program": "VASP 6.6.1, with our DFT code for the band gap and the permittivities, and pydefect 0.10.1 for the correction", "known_error": "Hydrogen's levels were 0.13 eV from measured ones on average in eight semiconductors, though in wide gaps it came out deep where a shallow state is also seen."}, "notes": ["Charges from +1 to −3 were calculated, in a supercell of 60 atoms whose images lie 10.5 Å apart. There, at one mean-value k-point, away from Γ, VASP relaxed 16 defect structures with PBEsol, and then, with r²SCAN, the best at each charge that the defect held. A relaxation stops, often at its first step in the second functional, once it is predicted to gain under 4 meV more in the first or 8 meV in the second, and that gain is counted. One that runs out of steps may have up to 50 meV left. The size correction (after Kumagai and Oba) uses a static permittivity of 21 to 26 by axis.", "VASP then ran DD-RSH-CAM on six of the defect's structures and on the perfect cell, with the atoms held. Those are the states that were stable in r²SCAN or might become so, and the hybrid hasn't tested any other charge. The valence-band top is the perfect cell's highest level, moved by r²SCAN's step from its k-point to the true top, and the gap of 5.1 eV is DD-RSH-CAM's by our DFT code. These values leave out spin–orbit coupling, which narrows the ground state's gap by 0.46 eV. DD-RSH-CAM's share of exact exchange falls from 100% at short range to 20% at long range, which is the inverse of the crystal's electronic permittivity, and is half way between at 0.4 Å.", "The study in r²SCAN has these doubts. A charge more negative than −1 would be unusual for this defect, and isn't counted. Its last electrons may be trapped on the host's atoms beside it. Whether a charge more negative than −1 is stable isn't known, since that turns on an energy that this method can't give. The hybrid ran only on its structures, so a level beside a charge of −3 isn't settled here either.", "Only its likeliest places were calculated, so a lower one may have been missed. Only the nearest neighbours are listed, so longer bonds may be left out.", "In our tests on nine oxides of Zn, Cd or main-group metals, DD-RSH-CAM's gap was always wider than the measured one, by 0.7 eV on average. So this gap may be too wide, and levels may lie nearer one edge or both than is given.", "The remaining notes are on the crystal's structure and ground state.", "With spin–orbit coupling a gap in r²SCAN is usually too narrow, so it needn't be nearer the real one than the gap without."], "caution": "Some of these results are doubtful; see the notes after them.", "structure": {"cell": {"a": 6.055, "c": 15.025}, "sites": [["Y", "6a", 0, 0, 0], ["Bi", "6a", 0, 0, 0.2119], ["O", "18b", 0.0464, 0.2907, 0.1118]], "relaxed_in": "r²SCAN", "starting_structure": "a calculated one from the Materials Project"}, "values": {"host_band_gap_eV": 5.06, "stable_charges": [1, -1], "further_charges_may_be_stable": true, "transition_levels": [{"charges": "+1/-1", "above_valence_band_eV": 3.76, "below_conduction_band_eV": 1.3}]}, "ground_state": {"method": "r²SCAN", "program": "our DFT code", "energy_above_hull_meV_per_atom": 65, "magnetic_order": "none"}, "notes_on_the_results": {"notes": ["As the Fermi level rises through the gap, the defect's charge seems to go from +1 to −1, then −2, then −3. (+1/−1) lies 3.76 eV above the valence-band top and 1.30 eV below the conduction-band bottom. It takes more than one electron at once (negative U), and there the charge 0 lies 0.20 eV higher. (−1/−2) isn't settled, and came out 3.92 eV above the valence-band top and 1.14 eV below the conduction-band bottom. (−2/−3) isn't settled, and came out 3.96 eV above the valence-band top and 1.10 eV below the conduction-band bottom.", "Counting from the valence-band top, the study from r²SCAN's energies, in HSE06's gap of 4.3 eV, has (+1/−1) at 2.95 eV; (−1/−3) at 3.63 eV. That puts (+1/−1) 1.36 eV and (−1/−3) 0.67 eV below HSE06's conduction-band bottom. Not all of that study's levels are settled.", "At a charge of +1, it has 1 O at 0.99 Å. At a charge of −1, it has 1 Bi at 1.83 Å and 1 Y at 2.11 Å. At a charge of −2, with one unpaired electron and 62% of the atoms' spin on one Bi, it has 1 Bi at 1.83 Å and 1 Y at 2.15 Å. At a charge of −3, it has 1 Bi at 1.80 Å, 1 O at 2.02 Å and 2 Y at 2.43 to 2.46 Å, and one O atom has moved 1.1 Å away from it.", "At a charge of −1, DD-RSH-CAM leaves a force of 1.2 eV/Å, net of any in the perfect cell, on an atom, so that state might gain up to some tenths of an eV by relaxing.", "The remaining notes are on the crystal's structure and ground state.", "Another structure of this formula, one built by analogy in space group C2/c, lies 14 meV per atom below the crystal.", "Without spin–orbit coupling, a wide gap in r²SCAN of an oxide of Bi is typically within about 10% of the measured edge of absorption."]}, "run_times": {"this_property": ["Our DFT code, r²SCAN DFPT permittivity and Born charges with their ground state (10 atoms, 4×4×4 k-mesh, further k-points of its own for the field's response): 30 s on 4 vCPUs (AMD EPYC).", "Our DFT code, RPA@r²SCAN dielectric matrix at one q-point with its ground state (10 atoms, 4 k-points, 663 empty bands, 150 eV screening cutoff): 12 s on 16 vCPUs (AMD EPYC).", "Our DFT code, DD-RSH-CAM single point (10 atoms, 3×3×3 k-mesh): 17 s on 16 vCPUs (AMD EPYC).", "Our DFT code, DD-RSH-CAM's screened stand-in single point with band energies (10 atoms, 3×3×3 k-mesh, bands at 4 k-points): 48 s on 16 vCPUs (AMD EPYC).", "Our DFT code, r²SCAN single point (10 atoms, 4×4×4 k-mesh): 9 s on 4 vCPUs (Intel Xeon Platinum 8488C).", "Our DFT code, HSE06 single point with band energies (10 atoms, 3×3×3 k-mesh, bands at 4 k-points): 24 s on 16 vCPUs (AMD EPYC).", "Our DFT code, r²SCAN single point with band energies (10 atoms, 5×5×5 k-mesh, bands at 4 k-points): 8 s on 4 vCPUs (AMD EPYC).", "Our DFT code, r²SCAN DFPT Γ-point phonons, permittivity and Born charges with their ground state (10 atoms, 4×4×4 k-mesh, further k-points of its own for the field's response): 20 s on 16 vCPUs (AMD EPYC).", "pydefect, finite-size charge corrections, 31 runs: 2 to 4 s each on 4 vCPUs (AMD EPYC), summing to 86 s.", "Its runs, timed or not, include those on the perfect crystal, and the semilocal search for the defect's structures."]}}